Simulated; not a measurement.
{"formula": "V6O13", "space_group": "C2/m", "property": "surface energy and work function", "of": {"face": "(1 0 0)", "terminations": ["O, with O at 0.73 Å and V at 1.75 Å beneath it as cut", "O, with V at 1.76 Å beneath it as cut"]}, "method": {"name": "r²SCAN on a slab", "program": "dft", "known_error": "In our r²SCAN tests on four faces of Fe and Ni, work functions were 0.25 to 1.0 eV too low, and Fe's mean surface energy matched measurement; other magnets' are untested."}, "notes": ["The slab was started in the crystal's magnetic order, and no other was tried at the face.", "The surface stress is rough: in our test on one face of a metal, it went from 0.8 to 1.9 N/m with the mesh and the thickness.", "The moments are sizes, for each element's outermost atoms, however deep those lie. Each is within a sphere whose radius is about 0.4 of its atom's shortest bond, so a change in that bond at the face changes the value by that alone.", "The cut isn't flat, but goes round some atoms.", "The cut breaks 13.5 V–O (1.75 to 2.30 Å) bonds per nm², for the two new faces together.", "The slab's two sides differ, so its energy and stress are their means, and any pair of numbers is in the order of the terminations.", "The slab's atoms weren't shaken in DFT, so any distortion that orders the orbitals at the face may have been missed. In our tests with a U on six faces whose ions have a choice of orbitals, shaking lowered two surface energies, by 12 and 23%.", "The slab is bare and stoichiometric. A learned potential (PET-OMat) chose its cut and starting positions, from which r²SCAN relaxed it, with its middle held. A reconstruction may have been missed, and no other thickness was tried.", "The remaining notes are on the crystal's structure and ground state.", "Without a U, r²SCAN can turn an insulating oxide or halide with moments into a metal.", "r²SCAN can give a metal moments that are too large, or that the real one lacks, and can choose the wrong order."], "caution": "Some of these results are doubtful; see the notes after them.", "values": {"mean_surface_energy_J_per_m2": 0.98, "work_function_eV": [7.0, 5.86], "mean_tensile_surface_stress_averaged_over_directions_N_per_m": -0.4, "outer_atoms_move_out_from_slab_middle_A": [{"O": -0.18}, {"O": -0.17}], "moment_within_spheres_of_topmost_atoms_μB": [{"V": 0.02}, {"V": 0.13}], "their_moment_within_spheres_in_the_crystal_μB": [{"V": 0.35}, {"V": 0.35}]}, "structure": {"cell": {"a": 11.865, "b": 3.656, "c": 10.13, "beta": 100.76}, "sites": [["V", "4i", 0.0878, 0, 0.6381], ["V", "4i", 0.1471, 0, -0.0005], ["V", "4i", 0.2103, 0, 0.3628], ["O", "2a", 0, 0, 0], ["O", "4i", 0.0628, 0, 0.4075], ["O", "4i", 0.1135, 0, 0.8038], ["O", "4i", 0.1766, 0, 0.1982], ["O", "4i", 0.2513, 0, 0.5937], ["O", "4i", 0.32, 0, 0.9991], ["O", "4i", 0.3793, 0, 0.3856]], "relaxed_in": "r²SCAN", "starting_structure": "a measured one from the Crystallography Open Database", "slab": {"atoms": 38, "thickness_A": 11.7, "surface_cell": {"a": 3.66, "b": 10.13, "gamma": 90.0}}}, "ground_state": {"method": "r²SCAN", "program": "dft", "energy_above_hull_meV_per_atom": 0, "magnetic_order": "ferromagnetic", "kind_of_order_is_decided_in_this_method": false}, "notes_on_the_results": {"notes": ["In r²SCAN+U (U = 1 eV on V) the crystal is a metal. Here it's relaxed and cut without the U, which our slabs keep only for closed shells, or for magnets with a clear gap. The slab's d or f electrons may still have settled in other orbitals than the crystal's, which isn't checked directly.", "Another cut of this face gives 0.86 J/m².", "The remaining notes are on the crystal's structure and ground state.", "The magnetic order is undecided, since the lowest states are too close to rank with confidence."]}, "run_times": {"this_property": ["The learned potential PET-OMat, first guess at the structure, which DFT may not use (19 atoms): 9 s on 4 vCPUs (AMD EPYC).", "The learned potential PET-OMat, screening and relaxations of candidate slabs, 4 runs: from 2.8 min (at most 96 atoms, 1 face) to 5.0 min (at most 96 atoms, 12 faces) on 16 vCPUs (AMD EPYC), summing to 16 min.", "r²SCAN relaxation in a fixed cell, 5 runs (spin-polarised, cell with vacuum): from 11 min (38 atoms, 60 k-points, 7 steps) to 1.7 h (76 atoms, 20 k-points, 26 steps) on 16 vCPUs (AMD EPYC), summing to 3.6 h.", "r²SCAN single point, 8 runs (spin-polarised): from 2.8 min (19 atoms, 900 k-points) to 10 min (76 atoms, 45 k-points, cell with vacuum) on 16 vCPUs (AMD EPYC), summing to 42 min.", "r²SCAN single point, 2 runs (38 atoms, 540 k-points, spin-polarised): 4.7 to 9.3 min each on 32 vCPUs.", "Together these used 80 vCPU-hours.", "These runs were for 5 cuts of its faces together."]}}